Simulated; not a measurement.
{"property": "capture of carriers at a defect's level", "host": "wurtzite GaN", "formula": "GaN", "space_group": "P6_3mc", "defect": "F on a site of N next to Mn on a site of Ga", "symbol": "F_N–Mn_Ga", "level": "(0/-1)", "series": ["Capture at the levels of F_N–Mn_Ga in wurtzite GaN", "Capture at the (0/-1) level of F_N in wurtzite GaN, alone and with a neighbouring defect", "Capture at the (0/-1) level of Mn_Ga in wurtzite GaN, alone and with a neighbouring defect"], "method": "Every value is calculated by DFT, and not measured, in our plane-wave PAW DFT code. Each is under its method's name: the screened hybrid HSE06; DD-r²SCAN, which is r²SCAN with a share of 1/ε∞ = 0.184 of unscreened exact exchange; the middle-range hybrid HISS; or plain r²SCAN, whose gap is too narrow. The cell has 156 sites, on r²SCAN's lattice, with one mean-value k-point and smooth cutoffs centred on 510 eV (HSE06 and HISS) and 570 eV (DD-r²SCAN and r²SCAN). Each charge's start came from a search of many sites, shapes and spins in r²SCAN and HSE06, on an earlier build. HSE06 relaxed those starts. To find two states that a downhill path joins, one charge's structure is then given the other charge and relaxed. Each method relaxed both states at those spins, and followed each along the line through the minima, with closed shells kept unpolarised. Lower electronic states were searched for at both minima's structures, and not at the other points. The points take a looser SCF tolerance than the default, which moved a test's energy by under 0.2 meV. Where the carrier leaves its orbital on the defect, the difference of the two curves is extended as a straight line. Levels have Kumagai and Oba's correction (Phys. Rev. B 89, 195205), and count from that method's own band edges. The ions beyond the cell are added, as a second vibration that a point charge displaces, to the relaxation energies, Huang–Rhys factors, light, barriers and cross-sections. Cross-sections follow Alkauskas, Yan and Van de Walle (Phys. Rev. B 90, 075202), on each method's anharmonic curves. All take HSE06's electron–phonon coupling with the bands within 26 meV of the edge, uncorrected for the cell's charge, and a point charge's Sommerfeld factor at HSE06's harmonic mean mass. That analysis is by our own code. There is no spin–orbit coupling, dispersion term, vibrational entropy or narrowing of the gap by vibrations.", "lab_check": {"result": "This kind missed most of the marks that were set before it was compared with measurements. Only its levels passed. The figures are HSE06's, mostly for Si, Ge and GaN, and no gate oxide or silicon nitride was checked.", "levels": "Passed in HSE06 and DD-r²SCAN, and missed in the other two. 55 of 57 were found, and missed by 0.13 eV on average (10% of the gap), and by up to 0.67. DD-r²SCAN's missed by 0.13, HISS's by 0.18 and r²SCAN's by 0.28. Differences within a host missed by 0.14 eV, which is 90% of their mean size, though those over 0.2 eV had the right sign in 93% of pairs. The only three in oxides (Ga₂O₃ and ZnO) were all about 0.4 eV too shallow (34 to 71% of their depth). HSE06's gaps of GaN and AlN are 8% too narrow, and the other hybrids' 5 to 16% too wide. Oxides' gaps may be further off.", "relaxation_energies": "Missed. 20 were too large by 0.17 eV on average (53% of the measured mean), as an offset and not a factor, and the other hybrids' were larger still. In GaN about 0.07 eV of that comes from how the measured ones are defined. Changes within a host were good to 28%, and those over 0.1 eV had the right sign in 96% of pairs. Ten phonon energies were 37% too low, largely as they leave out the ions beyond the cell.", "light": "Missed. All 16 energies were too low, by 0.45 eV on average (17%; DD-r²SCAN's missed by 12% and HISS's by 11%) and by up to 1.3 in ZnO, though changes over 0.2 eV within a host all had the right sign. Ten widths in GaN were within 11% on average, but their order was unreliable.", "cross_sections": "Missed badly. 30 of 44 got a value. The 16 that release under three times their relaxation energy were off by a median factor of 10, and by up to 10⁵. The other 14 were off by a median factor of about 6,000, and by up to 10¹⁰ or more, nearly all too low, as were all 7 at attractive centres.", "barriers": "Missed. The cross-sections' own had a value for only 11, which missed by 0.02 eV on average, or as much as their size. Of the 16 classical barriers on the curves, 8 were under 0.1 eV, and the rest were 0.12 to 2.3 eV. So a high barrier or a small cross-section here doesn't show that the real capture is slow."}, "known_error": "A random sample, of 69 levels of 25 defects, was repeated in HSE06 in a cell about twice as large, at one k-point. In gaps over 2 eV the levels moved by 0.3% of the gap on average, the relaxation energies by 1.5% of their mean and the barriers by 5% of theirs. In narrower gaps those were 1.3%, 7% and 27%, the last mostly in a few cases. Cross-sections typically moved under twofold, but at worst by over 10⁵ (in Ge). By the later, fuller set of those repeats, about one in nine distances between the minima, and one in seven Huang–Rhys factors, moved by 10% or more. Searching 26 crossings in all coordinates changed their barriers by about 20% of their mean, and lowered 5 by over 0.1 eV. In a small cell, VASP's HSE06 repeated 172 sums of the two relaxation energies to 0.3% of their mean in the wider gaps, and to 0.5% in the narrower. In one more it ended in another electronic state, and was 55% higher. A barrier that rests on an extended curve is rough. Searching 61 defects again, with three times the random moves, found a lower state at 7 of their 183 stable charges (4%).", "definitions": "Q is the mass-weighted distance along the straight line from the higher charge's minimum (x = 0) to the lower's (x = 1). A charge's relaxation energy is its energy at the other's structure above its own minimum. Its phonon energy is from the cell's curvature along Q about that minimum, and its Huang–Rhys factor counts the phonons in its relaxation. A barrier on the curves is the least classical energy at which the two states meet, with the carrier at its band's edge. Tunnelling or a crossing off the line can make a real activation energy far lower, and a repulsive centre's field adds to it. Marcus's is (released − λ)²/4λ, for the mean relaxation energy λ, where the two are within twofold. A capture is inverted if it releases more than the final charge's relaxation energy. Light's energies are vertical ones, between the level and that band's edge. They're given where they lie in the gap and both charges keep the carrier on the defect, and don't show that it glows. A width is at half height, for a Gaussian. It takes one vibration along the line for all those in the cell, and so is narrower than they would give wherever soft and stiff ones both take part. A cross-section is for direct capture by many phonons alone, into one final structure, and is the coefficient over √(3kT/m), with the density-of-states mass. It leaves out capture through excited or hydrogen-like states, other vibrations, Auger capture and light, so a real one can be far larger. The carrier is taken to be in its band, though many oxides trap holes by themselves. A host's atom between the sites, with an empty site beside it, has sometimes just swung aside by about 1 Å, with its bonds whole. A small v is a vacancy.", "notes_with_values_in_HSE06_unless_they_name_another_method": ["Some of these results are doubtful; see the notes after them."], "band_gap_eV": {"HSE06": 3.21, "DD-r²SCAN": 3.69, "HISS": 4.06, "r²SCAN": 2.36}, "level_above_valence_band_eV": {"HSE06": 2.91, "DD-r²SCAN": 3.19, "HISS": 3.43, "r²SCAN": 2.35}, "distance_between_the_minima_u½Å": {"HSE06": 5.25, "DD-r²SCAN": 5.21, "HISS": 5.27, "r²SCAN": 5.33}, "longest_move_of_an_atom_Å": {"HSE06": 0.59, "DD-r²SCAN": 0.56, "HISS": 0.57, "r²SCAN": 0.58}, "part_of_each_relaxation_energy_from_ions_beyond_the_cell_eV": 0.14, "states": [{"charge": 0, "net_spin_μB": 4, "structure_in_HSE06": "One F lies 0.69 Å from a 4-fold site of N, with 2 Ga at 1.97 Å and 1 Mn at 2.18 Å. One Mn lies on a 4-fold site of Ga, with 3 N at 2.03 to 2.09 Å and 1 F at 2.18 Å. Those two atoms are 2.18 Å apart.", "relaxation_energy_eV": {"HSE06": 1.27, "DD-r²SCAN": 1.32, "HISS": 1.47, "r²SCAN": 1.08}, "phonon_energy_meV": {"HSE06": 19, "DD-r²SCAN": 20, "HISS": 21, "r²SCAN": 18}, "Huang_Rhys_factor": {"HSE06": 61.0, "DD-r²SCAN": 61.0, "HISS": 66.0, "r²SCAN": 53.0}}, {"charge": -1, "net_spin_μB": 5, "structure_in_HSE06": "One F lies between the sites, with 2 Ga at 1.88 to 2.13 Å and 1 Mn at 2.09 Å. One Mn lies on a 4-fold site of Ga, with 3 N at 2.04 to 2.09 Å and 1 F at 2.09 Å. A 4-fold site of N is empty, 1.16 Å from the F and 1.99 Å from the Mn. Those two atoms are 2.09 Å apart.", "relaxation_is_a_rough_one_from_an_extended_curve_in": "HSE06, DD-r²SCAN and r²SCAN", "relaxation_energy_eV": {"HSE06": 0.96, "DD-r²SCAN": 0.99, "HISS": 1.06, "r²SCAN": 0.93}, "phonon_energy_meV": {"HSE06": 22, "DD-r²SCAN": 22, "HISS": 22, "r²SCAN": 20}, "Huang_Rhys_factor": {"HSE06": 39.0, "DD-r²SCAN": 41.0, "HISS": 43.0, "r²SCAN": 40.0}}], "electron_capture": {"reaction": "F_N–Mn_Ga(0) + e⁻ → F_N–Mn_Ga(-1)", "centre": "neutral", "energy_released_eV": {"HSE06": 0.3, "DD-r²SCAN": 0.5, "HISS": 0.62, "r²SCAN": 0.02}, "barrier_on_the_curves_eV": {"DD-r²SCAN": 0.09, "HISS": 0.08}, "Marcus's_barrier_eV": {"HSE06": 0.15, "DD-r²SCAN": 0.09, "HISS": 0.08, "r²SCAN": 0.24}, "absorbed_light_that_frees_the_carrier_eV": {"HSE06": 1.57, "DD-r²SCAN": 1.82, "HISS": 2.1, "r²SCAN": 1.1}, "direct_multiphonon_cross_section_at_300_K_cm²": {"HSE06": 5.2e-16, "DD-r²SCAN": 1.1e-14, "HISS": 2.1e-14, "r²SCAN": 5.8e-18}, "its_range_among_the_hybrids_in_decades": 1.6, "in_HSE06": {"coupling_eV_per_u½Å": 0.12, "coupling_taken_at": "F_N–Mn_Ga(-1)", "Sommerfeld_factor_at_300_K": 1.0, "coefficient_at_300_K_cm³_per_s": 1.4e-08, "cross_section_cm²": {"150 K": 8e-18, "450 K": 2.3e-15}, "its_activation_energy_near_300_K_eV": 0.12}}, "hole_capture": {"reaction": "F_N–Mn_Ga(-1) + h⁺ → F_N–Mn_Ga(0)", "centre": "attractive", "energy_released_eV": {"HSE06": 2.91, "DD-r²SCAN": 3.19, "HISS": 3.43, "r²SCAN": 2.35}, "barrier_rests_on_an_extended_curve_in": "HSE06, DD-r²SCAN, HISS and r²SCAN", "barrier_on_the_curves_eV": {"HSE06": "0.9 to 1.5, by where the extension begins", "DD-r²SCAN": "1.1 to 1.7, by where the extension begins", "r²SCAN": "0.6 to 1.3, by where the extension begins"}, "Marcus's_barrier_eV": {"HSE06": 0.72, "DD-r²SCAN": 0.89, "HISS": 0.93, "r²SCAN": 0.45}, "emitted_light_eV": {"HSE06": 1.64, "DD-r²SCAN": 1.87, "HISS": 1.96, "r²SCAN": 1.26}, "its_width_at_0_K_eV": {"HSE06": 0.42, "DD-r²SCAN": 0.43, "HISS": 0.46, "r²SCAN": 0.36}, "doubts_on_the_cross_section": "An attractive centre often captures much faster through its hydrogen-like states.", "direct_multiphonon_cross_section_at_300_K_cm²": {"HISS": "under 1e-24"}, "in_HSE06": {"coupling_eV_per_u½Å": 0.0072, "coupling_taken_at": "F_N–Mn_Ga(-1)", "Sommerfeld_factor_at_300_K": 12.0}}, "agreement_between_methods": {"the_level_lies": {"in the gap's upper half": "HSE06, DD-r²SCAN, HISS and r²SCAN"}, "the_electron's_capture_is": {"not inverted": "HSE06, DD-r²SCAN, HISS and r²SCAN"}, "the_hole's_capture_is": {"inverted": "HSE06, DD-r²SCAN, HISS and r²SCAN"}, "range_of_λ_among_the_hybrids_as_percent_of_its_mean": 13}, "atoms_in_HSE06": {"orbital_that_takes_the_carrier": "By Löwdin's projections at x = 0.4 and one k-point, which can make like atoms differ, it has 35% on Ga3 (mostly p), 10% on Ga1 (mostly p) and 5% on N8 (mostly p), and 9% on the half of the atoms that is furthest from the defect.", "bonds_and_near_distances_that_change_most_Å_from_0_to_-1": ["Ga1–F1 1.971 → 2.129", "Ga1–N4 1.899 → 2.034", "Ga3–N7 1.947 → 2.058", "F1–Mn1 2.184 → 2.087", "Ga2–F1 1.971 → 1.876", "Ga1–N5 1.896 → 1.957"], "columns": "atom | place at x = 0, in Å from the defect's middle | move to x = 1, in Å | moments at x = 0 and 1, in μB | Bader charges likewise", "nearest_atoms": ["F1 | 0.33 0.90 -0.53 | 0.19 -0.46 -0.31 | -0.02 0.06 | -0.87 -0.87", "Mn1 | -0.33 -0.90 0.53 | 0.06 -0.02 0.01 | 4.34 4.42 | 1.29 1.32", "Ga1 | 1.57 1.97 0.55 | -0.37 -0.08 0.00 | -0.02 0.04 | 1.72 1.45", "Ga2 | -0.21 0.94 -2.43 | -0.01 -0.03 -0.07 | -0.01 0.01 | 1.74 1.74", "N1 | -1.96 -1.85 -0.20 | 0.03 0.00 -0.01 | 0.06 0.07 | -1.72 -1.72", "N2 | -0.26 -0.88 2.56 | 0.01 0.00 0.02 | 0.05 0.06 | -1.72 -1.72", "N3 | 1.41 -1.83 -0.17 | 0.03 -0.07 0.00 | 0.06 0.07 | -1.71 -1.70", "Ga3 | -1.92 1.81 0.57 | 0.29 0.04 -0.02 | -0.33 0.02 | 1.21 0.92", "N4 | 3.01 0.95 -0.15 | -0.11 0.04 0.05 | 0.00 0.00 | -1.68 -1.66", "N5 | 1.36 3.71 -0.16 | -0.02 0.00 0.00 | 0.00 0.01 | -1.69 -1.68", "N6 | -1.84 3.66 -0.13 | -0.01 0.07 -0.01 | -0.04 0.01 | -1.68 -1.69", "N7 | -3.50 0.94 -0.15 | 0.14 0.03 0.02 | -0.06 0.00 | -1.68 -1.67", "N8 | -1.89 1.89 2.52 | 0.02 0.00 0.01 | -0.07 0.00 | -1.68 -1.69"]}, "curves_in_HSE06": {"columns": "x | Q in u½Å | the cell's energy in eV above its own minimum, of F_N–Mn_Ga(0) | of F_N–Mn_Ga(-1). Brackets mark a point that the curve leaves out, as one charge's electrons are changing their state there or before it, and a dash one that wasn't obtained.", "points": ["-1.33 | -6.98 | 2.603 | –", "-1.00 | -5.25 | 1.415 | –", "-0.68 | -3.56 | 0.621 | (1.629)", "-0.35 | -1.83 | 0.155 | (1.120)", "0.00 | 0.00 | 0.000 | (0.770)", "0.20 | 1.05 | 0.047 | 0.571", "0.40 | 2.10 | 0.182 | 0.371", "0.60 | 3.15 | 0.405 | 0.190", "0.80 | 4.20 | 0.719 | 0.054", "1.00 | 5.25 | 1.128 | 0.000", "1.33 | 6.99 | (1.976) | 0.203", "1.56 | 8.16 | (2.589) | 0.637", "1.79 | 9.38 | – | 1.441", "2.01 | 10.54 | – | 2.653"]}, "host_crystal": {"primitive_cell_Å": ["3.1839 0.0000 0.0000", "-1.5920 2.7574 0.0000", "0.0000 0.0000 5.1846"], "supercell_matrix": [[3, -1, 1], [-2, -3, 2], [1, -2, -2]], "nearest_image_Å": 12.6, "means_over_directions_in_r²SCAN": {"optical_permittivity": 5.43, "static_permittivity": 9.95, "mean_longitudinal_optical_phonon_meV": 91}, "masses_of_one_band_and_valley_in_HSE06": {"electron": {"density_of_states": 0.2, "harmonic_mean": 0.2}, "hole": {"density_of_states": 1.4, "harmonic_mean": 0.51}}}, "notes_on_the_results": {"notes_with_values_in_HSE06_unless_they_name_another_method": ["F_N–Mn_Ga(0) is never the lowest charge (a negative U), by at least 0.16 eV: +1 and -1 are equal at 3.07 eV from the valence band's edge.", "F_N–Mn_Ga(0) has opposed moments, and may be a broken-symmetry stand-in for its true spin state.", "In F_N–Mn_Ga(-1), F has left its site.", "In HSE06, DD-r²SCAN and r²SCAN the range of the hole's barrier includes an extension from a point at which two orbitals seem to mix, which tends to be too high."]}, "run_times": ["HSE06 relaxation and search for lower electronic states in our DFT code, 3 runs (156 atoms): 28 to 31 s each on one H100.", "HSE06 in our DFT code: both charges' relaxations, the points of both curves, and the searches for lower electronic states (156 atoms): 259 s on one H100.", "HSE06 relaxation of the perfect supercell, and band edges in the primitive cell, in our DFT code (156 atoms): 16 s on one H200.", "HSE06 electron–phonon couplings with the band edges in our DFT code (156 atoms): 188 s on one H100.", "DD-r²SCAN in our DFT code: both charges' relaxations, the points of both curves, and the searches for lower electronic states (156 atoms): 387 s on one H100.", "DD-r²SCAN relaxation of the perfect supercell, and band edges in the primitive cell, in our DFT code (156 atoms): 23 s on one H200.", "HISS in our DFT code: both charges' relaxations, the points of both curves, and the searches for lower electronic states (156 atoms): 415 s on one H100.", "HISS relaxation of the perfect supercell, and band edges in the primitive cell, in our DFT code (156 atoms): 27 s on one H200.", "r²SCAN in our DFT code: both charges' relaxations, the points of both curves, and the searches for lower electronic states (156 atoms): 1,416 s on 32 vCPUs (AMD EPYC 9755).", "r²SCAN relaxation of the perfect supercell, and band edges in the primitive cell, in our DFT code (156 atoms): 24 s on 32 vCPUs (AMD EPYC)."]}